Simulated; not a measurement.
{"formula": "ZnMn4Se8", "space_group": "F-43m", "property": "electric field gradients and quadrupole couplings", "method": {"name": "r²SCAN", "program": "dft", "known_error": "In our tests on 74 crystals, none a known magnet or with a U, 83 quadrupole couplings lay typically 10% from the measured ones, but small ones can be far off, and in four salts with nearly degenerate d orbitals Fe's Mössbauer splittings were mostly 1.6 to 3 times too large."}, "notes": ["The gradients are for atoms at rest. Vzz is the tensor's principal value of largest size. A coupling is the size of eQVzz/h, for the isotope's tabulated quadrupole moment Q (Stone, IAEA, INDC(NDS)-0833, 2021). A site's number counts its element's sites in the structure's order.", "The gradients are those of the magnetic state, whose order, uneven filling of the orbitals or slight distortion can give a site a gradient or an asymmetry that the structure's symmetry forbids. Where it makes a site's atoms differ, the largest is given. An NQR line leaves out the hyperfine field of that order, which would split it.", "The remaining notes are on the crystal's structure and ground state.", "Without a U, r²SCAN can turn an insulating sulfide or selenide with moments into a metal, as r²SCAN did GaV₄S₈ in our tests, though most such metals had no gap in HSE06 either.", "r²SCAN can give a metal moments that are too large, or that the real one lacks, and can choose the wrong order."], "caution": "Some of these results are doubtful; see the notes after them.", "values": {"sites": {"Zn": {"Vzz_1e21_V_per_m2": 0.0}, "Mn": {"Vzz_1e21_V_per_m2": -0.16, "asymmetry": 0.0, "Vzz_axis": "along ⟨111⟩", "isotope": "55Mn", "quadrupole_coupling_size_MHz": 1.25, "highest_NQR_line_MHz": 0.375}, "Se1": {"Vzz_1e21_V_per_m2": null}, "Se2": {"Vzz_1e21_V_per_m2": 3.36, "asymmetry": 0.0}}}, "structure": {"cell": {"a": 10.438}, "sites": [["Zn", "4a", 0, 0, 0], ["Mn", "16e", 0.3809, 0.3809, 0.3809], ["Se", "16e", 0.1344, 0.1344, 0.1344], ["Se", "16e", 0.6201, 0.6201, 0.6201]], "relaxed_in": "r²SCAN", "starting_structure": "a guess, made by putting other elements into a known structure and scaling its cell"}, "ground_state": {"method": "r²SCAN", "program": "dft", "energy_above_hull_meV_per_atom": 22, "magnetic_order": "ferromagnetic"}, "notes_on_the_results": {"notes": ["In 10²¹ V/m², Vzz comes out as under 0.005 in size at Se1. That isn't given as a value, since it changes much with the k-points.", "At Mn, a coarser mesh of k-points changes the gradient by 9%.", "Among the atoms of Mn, Vzz lies along 4 different directions.", "By Löwdin's projections, Mn's d orbitals hold 5.38 electrons, and dxy + dx²−y² − (dxz + dyz)/2 − dz² is 0.00, with z along the axis of Vzz. These counts move charge from anions to cations, so they compare only between sites with like neighbours, and to about 0.03 electron. A positive imbalance makes Vzz more positive, but uneven p orbitals, which aren't counted, often outweigh it.", "At Se2, a coarser mesh of k-points may change the gradient by up to a quarter, or by 0.04 × 10²¹ V/m² where it is small.", "The remaining notes are on the crystal's structure and ground state.", "The Mn ions lie on a symmetry axis and, by a rough count from the net moment, may have their d level partly filled, and no run started from a Jahn–Teller distortion that alternates from ion to ion. So r²SCAN could have missed a gap that needs such a distortion, or an order of the orbitals or charges."]}, "run_times": {"this_property": ["r²SCAN single point with electric field gradients (13 atoms, 9×9×9 k-mesh, spin-polarised): 74 s on 16 vCPUs (Intel Xeon).", "r²SCAN single point with electric field gradients (13 atoms, 7×7×7 k-mesh, spin-polarised): 2.5 min on 4 vCPUs (Intel Xeon).", "r²SCAN single point (13 atoms, 7×7×7 k-mesh, spin-polarised): 3.0 min on 4 vCPUs (Intel Xeon).", "Together these used 41 vCPU-minutes."]}}